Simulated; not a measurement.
{"formula": "Rb2PuO2F4", "space_group": "C2/m", "property": "band gap", "method": {"name": "HSE06, without phonons or spin–orbit coupling", "program": "dft", "known_error": "We have no test on such magnets, and in our tests on four magnetic dioxides of actinides HSE06 missed the measured gap by 0.3 eV on average."}, "notes": ["The least direct gap is taken within one spin.", "Spin–orbit coupling, which is left out, splits a partly filled f shell, and may change this gap markedly.", "Coordinates of k are in the reciprocal axes of the conventional cell.", "The remaining notes are on the crystal's structure and ground state.", "A partly filled 5f shell has several states in r²SCAN, and a calculation can end in one that is up to 0.1 eV per atom above the lowest, with another gap and another ranking of the magnetic orders.", "r²SCAN puts the filled 5f levels of plutonium too high and the empty ones too low, so the real gap may be much wider than r²SCAN's, as it was by 1.5 to 2 eV in our tests of three dioxides.", "r²SCAN can choose the wrong magnetic order, or give one to a crystal that really has none."], "caution": "The crystal's structure or ground state is in some doubt; see the notes after the results.", "values": {"band_gap_eV": 3.95, "gap_type": "indirect", "valence_top_at": "zone-boundary point k = (1, 0, 0.5)", "conduction_bottom_at": "zone-boundary point k = (0.5, 0.5, 0)", "least_direct_gap_eV": 4.02, "least_direct_gap_at": "zone-boundary point k = (0.5, 0.5, 0.5)", "band_gap_with_spin_orbit_eV": null}, "structure": {"cell": {"a": 10.528, "b": 6.467, "c": 4.708, "beta": 88.86}, "sites": [["Rb", "4i", 0.3403, 0, 0.298], ["Pu", "2a", 0, 0, 0], ["O", "4i", 0.1304, 0, 0.7576], ["F", "8j", 0.0976, 0.2531, 0.2193]], "relaxed_in": "r²SCAN", "starting_structure": "a calculated one, made by putting other elements into a structure from the Materials Project or the Crystallography Open Database and relaxing it with the learned potential PET-OMat"}, "ground_state": {"method": "r²SCAN", "program": "dft", "energy_above_hull_meV_per_atom": 0, "band_gap_eV": 1.64, "band_gap_with_spin_orbit_eV": 1.58, "magnetic_order": "ferromagnetic", "kind_of_order_is_decided_in_this_method": false}, "notes_on_the_results": {"notes": ["Both edges belong to the majority spin.", "HSE06 with spin–orbit coupling isn't set up here for magnets. The change that the coupling makes in r²SCAN would leave a gap of 3.89 eV, but what it does to this partly filled shell there needn't hold in HSE06.", "The remaining notes are on the crystal's structure and ground state.", "The ground state's moments on plutonium are the spins alone, without the orbital moments that spin–orbit coupling brings. The real moments on plutonium, and their order, may be quite different, or they may vanish.", "The magnetic order is undecided, since the lowest states are too close to rank with confidence."]}, "run_times": {"this_property": ["HSE06 single point with band energies, 2 runs (9 atoms, 50 k-points, bands at 5 k-points, spin-polarised): 2.5 to 2.9 min each on 16 vCPUs (Intel Xeon).", "PBEsol+U single point, 3 runs (9 atoms, 18 k-points, spin-polarised): 12 to 31 s each on 4 vCPUs (Intel Xeon), summing to 58 s.", "PBEsol+U search for the lowest filling of the orbitals (9 atoms, 18 k-points, spin-polarised, light settings): 71 s on 4 vCPUs (Intel Xeon).", "Together these used 94 vCPU-minutes."]}}